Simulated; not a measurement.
{"material": "amorphous SiO₂/largely crystalline HfO₂ with an oxide layer of 75% Ac and 25% Eu", "family": "dipole layers between amorphous silica and largely crystalline hafnia", "design": {"dopant": "Eu", "codopant": "Ac", "share": 75}, "added_cations_1e14_per_cm2": {"Ac": 5.44, "Eu": 1.81}, "method": "Learned potentials made this structure. NEP89 quenched the two films, and PET-MAD relaxed them, and then, with every mass set to 25 u, melted the middle of the stack at 5000 K, held it at 3200 K for 4.5 ps, cooled it to 1400 K in 9 ps and then to 100 K, and relaxed it. r²SCAN in VASP at 420 eV (PAW, Γ point, dipole correction) then relaxed it for up to 12 steps, towards 0.12 eV/Å. Atoms tagged 0 stayed where the potentials put them, and those tagged 2 moved as one body. A threshold shift is the vacuum step of a blank, which is the same stack with a layer of HfO₂, less this stack's. The learned potential is poor for open 4f shells, so it melted Y in place of Eu, and only the DFT relaxation tells the two apart. There Eu is trivalent, with its 4f electrons held in the core, so their levels are left out of the gap. Our DFT code has no PAW file of Eu, Gd or Yb with 4f in the core, so VASP calculated these cells. The undoped ones are our DFT code's.", "check_against_measurements": "This method missed its check: for six elements, differences between mean shifts were 0.32 V off, where 0.25 was allowed and predicting no change gives 0.44. That supports a large change's direction, and not its size. The other quantities are unchecked. No measured shift was compared for Ac. No measured shift was compared for Eu.", "limits": "There is no silicon channel, gate metal or fixed charge, and the layer was put at the interface by hand. The potentials have no explicit long-range electrostatics. PET-MAD's energies favour large dipoles more than r²SCAN's do, so it probably exaggerates differences between layers. The slab's free faces can set its gap. The melt's height is fixed by an assumed volume for each oxide, which the added thickness mostly repeats.", "note": "This is one small glass. Its step scatters from glass to glass by 0.6 to 1.2 V, depending on the layer, so only the mean of many is a prediction. A state's shares are of its weight inside VASP's PAW spheres, and another division would give other shares.", "zero_of_the_shifts": "The blank only adds HfO₂ to HfO₂, which should shift nothing, yet its vacuum step lies 0.26 ± 0.05 V from that of the stack with no layer, for an unknown cause. So the zero of these shifts is unsure by about that much, and those from the blank were mostly more negative than the measured ones.", "threshold_shift_of_all_cells_V": {"mean": -0.591, "standard_error": 0.068, "cells": 127, "mean_from_the_stack_with_no_layer": -0.326}, "r2SCAN": {"vacuum_step_hafnia_less_silica_eV": -1.559, "slab_gap_eV": 3.819, "highest_filled_state_shares": {"O": 0.89, "Si": 0.0, "Hf": 0.0, "Ac": 0.07, "Eu": 0.03}, "lowest_empty_state_shares": {"O": 0.15, "Si": 0.0, "Hf": 0.85, "Ac": 0.0, "Eu": 0.0}, "threshold_shift_V": 0.643, "largest_force_left_eV_per_angstrom": 0.331, "dopants": {"Ac": {"effective_coordination_number": 5.43, "oxygen_bond_angstrom": 2.525, "share_of_its_oxygens_on_Si": 0.46, "share_of_its_oxygens_on_Hf": 0.46}, "Eu": {"effective_coordination_number": 4.52, "oxygen_bond_angstrom": 2.273, "share_of_its_oxygens_on_Si": 0.6, "share_of_its_oxygens_on_Hf": 0.3}}, "Si_O_Si_bridges": 41, "oxygens_on_one_Si": 14, "O_O_bonds": 0}, "structure_from_the_learned_potentials": {"cell_angstrom": [10.5, 10.5, 30.0], "elements": "O O O O O O O O O O Si O O Si O Si O Si Si Si O O Si O Si Si O O O O O O O O O Si Si Si Si O O O O Si Si Si Si O O O O O O Si O Si Si Si O Si Si O O O Si O O O O O O O O O Hf O O Hf O O O O Hf Hf O Hf Hf O O O O O O O Hf Hf Hf O O O Hf O O O O Hf O O O O O Hf Hf O O O O Hf O O O Hf Hf O O Hf Hf O O O Hf O Hf O O Hf Hf O Hf O Hf O O O Ac O O O Ac Ac O O Eu Ac O O Ac Ac O O Eu O O O", "tags": "11111101011001100110110011000111111010000000110010101101010001010100000021221212222211112112111112211221111222121222221121212211222221111121221111111111111111111111", "positions_angstrom": [[2.046, 4.659, 12.143], [4.969, 6.589, 13.709], [9.427, 10.05, 10.919], [1.408, 0.46, 10.177], [10.074, 4.566, 11.002], [10.453, 3.962, 13.609], [4.453, 9.65, 6.947], [10.199, 0.392, 13.247], [8.537, 1.467, 6.498], [8.903, 6.851, 11.104], [3.478, 4.279, 11.326], [7.376, 3.233, 5.185], [0.946, 4.693, 7.187], [6.203, 1.715, 15.922], [5.857, 10.497, 10.723], [6.876, 3.673, 9.109], [5.668, 2.308, 6.71], [5.927, 10.487, 12.353], [1.763, 2.065, 10.397], [7.638, 4.477, 6.226], [7.579, 4.665, 10.195], [6.96, 2.126, 9.619], [7.037, 1.801, 5.97], [3.736, 7.984, 9.006], [4.602, 6.204, 15.278], [10.431, 10.296, 9.695], [4.227, 7.091, 6.599], [0.634, 2.072, 6.778], [2.06, 8.692, 7.08], [5.919, 8.916, 12.948], [4.765, 4.23, 12.235], [3.626, 5.432, 10.124], [7.524, 0.377, 12.746], [0.77, 2.404, 11.638], [0.084, 6.896, 13.29], [10.15, 5.696, 7.211], [9.082, 7.058, 12.744], [1.544, 3.213, 7.516], [5.978, 0.838, 9.357], [6.539, 0.26, 5.593], [0.088, 8.867, 8.913], [5.784, 6.479, 8.576], [7.687, 3.846, 7.724], [4.573, 2.698, 7.836], [4.765, 7.774, 12.582], [4.568, 6.728, 9.7], [0.469, 8.68, 7.331], [9.09, 5.178, 6.086], [5.2, 7.217, 11.113], [5.279, 3.87, 8.751], [3.316, 8.394, 12.692], [10.352, 9.984, 6.555], [3.197, 2.688, 10.865], [9.009, 10.168, 12.473], [9.738, 0.863, 8.685], [0.55, 3.948, 12.117], [5.798, 6.813, 6.968], [9.016, 5.502, 10.222], [4.536, 1.378, 8.792], [9.944, 0.983, 7.085], [3.575, 8.362, 7.417], [7.997, 6.144, 13.485], [6.461, 5.6, 6.139], [2.921, 1.872, 17.566], [6.073, 9.755, 6.81], [5.844, 0.116, 15.724], [9.519, 5.755, 8.704], [6.605, 8.215, 6.658], [3.15, 3.108, 7.175], [6.627, 10.364, 8.226], [1.504, 2.949, 9.104], [10.481, 7.232, 6.814], [4.656, 1.533, 22.997], [9.757, 2.606, 17.671], [1.154, 8.254, 24.387], [1.151, 9.508, 22.804], [4.373, 5.48, 18.941], [6.402, 5.67, 23.286], [3.189, 3.11, 20.515], [1.156, 6.783, 22.999], [6.402, 4.295, 24.757], [8.15, 9.51, 22.804], [9.903, 5.671, 23.287], [4.655, 3.003, 24.389], [6.057, 3.203, 20.044], [2.895, 6.875, 19.232], [9.828, 1.376, 19.239], [9.92, 5.042, 21.138], [8.153, 6.786, 22.997], [2.771, 8.218, 20.732], [1.927, 7.962, 17.948], [1.156, 4.257, 22.807], [8.23, 0.02, 19.06], [6.433, 0.185, 21.132], [1.288, 4.291, 20.744], [8.067, 4.336, 20.585], [2.978, 3.063, 15.953], [2.905, 1.855, 24.814], [2.903, 4.296, 24.765], [8.494, 5.068, 18.746], [10.321, 4.668, 17.706], [9.899, 1.856, 24.814], [2.905, 7.106, 24.815], [6.454, 5.489, 21.134], [7.803, 7.994, 16.752], [4.757, 9.311, 20.574], [7.446, 2.332, 15.05], [6.403, 9.546, 24.762], [8.154, 1.538, 22.988], [4.654, 6.785, 22.995], [2.864, 5.584, 21.138], [9.901, 0.42, 23.288], [4.682, 4.488, 20.651], [6.402, 7.104, 24.814], [9.903, 7.106, 24.813], [4.659, 9.509, 22.802], [4.65, 4.258, 22.806], [2.903, 0.42, 23.287], [2.796, 0.218, 21.13], [1.09, 3.926, 16.279], [1.152, 1.533, 23.004], [2.697, 1.482, 19.516], [4.655, 8.254, 24.387], [9.94, 0.215, 21.169], [2.904, 9.547, 24.756], [8.153, 3.004, 24.383], [6.572, 1.402, 19.402], [9.912, 8.32, 20.114], [8.153, 4.262, 22.801], [6.408, 1.853, 24.811], [8.152, 8.255, 24.388], [9.902, 4.298, 24.758], [6.406, 0.418, 23.286], [4.471, 8.203, 18.862], [1.059, 0.077, 19.011], [1.058, 9.36, 20.703], [8.217, 9.288, 20.696], [8.388, 2.4, 20.178], [1.153, 3.006, 24.391], [2.098, 1.93, 14.703], [2.904, 5.668, 23.291], [9.898, 9.548, 24.759], [1.776, 9.56, 15.472], [6.571, 8.257, 20.32], [6.468, 6.654, 18.022], [8.714, 8.663, 13.084], [6.519, 1.846, 17.516], [4.626, 0.436, 19.274], [10.261, 8.58, 17.02], [6.572, 4.29, 13.67], [10.235, 6.165, 16.422], [4.562, 7.555, 16.15], [7.36, 9.182, 15.054], [9.955, 1.866, 15.192], [4.902, 2.623, 15.522], [1.258, 5.314, 18.975], [2.307, 10.436, 13.281], [3.626, 9.629, 16.877], [9.097, 10.236, 15.797], [3.263, 5.229, 15.29], [1.039, 5.601, 14.674], [5.887, 5.362, 15.795], [4.713, 0.744, 13.012], [0.85, 2.528, 19.939]]}, "structure_after_r2SCAN": {"cell_angstrom": [10.5, 10.5, 30.0], "elements": "O O O O O O O O O O Si O O Si O Si O Si Si Si O O Si O Si Si O O O O O O O O O Si Si Si Si O O O O Si Si Si Si O O O O O O Si O Si Si Si O Si Si O O O Si O O O O O O O O O Hf O O Hf O O O O Hf Hf O Hf Hf O O O O O O O Hf Hf Hf O O O Hf O O O O Hf O O O O O Hf Hf O O O O Hf O O O Hf Hf O O Hf Hf O O O Hf O Hf O O Hf Hf O Hf O Hf O O O Ac O O O Ac Ac O O Eu Ac O O Ac Ac O O Eu O O O", "tags": "11111101011001100110110011000111111010000000110010101101010001010100000021221212222211112112111112211221111222121222221121212211222221111121221111111111111111111111", "positions_angstrom": [[2.108, 4.71, 12.102], [5.15, 6.613, 13.743], [9.393, 10.087, 10.89], [1.396, 0.475, 10.202], [10.104, 4.634, 10.994], [10.552, 4.118, 13.6], [4.453, 9.65, 6.947], [10.195, 0.476, 13.194], [8.537, 1.467, 6.498], [8.855, 6.898, 11.066], [3.524, 4.295, 11.284], [7.376, 3.233, 5.185], [0.946, 4.693, 7.187], [6.318, 1.915, 15.889], [5.839, 10.48, 10.7], [6.876, 3.673, 9.109], [5.668, 2.308, 6.71], [5.901, 10.49, 12.328], [1.774, 2.085, 10.41], [7.638, 4.477, 6.226], [7.596, 4.659, 10.192], [6.961, 2.125, 9.616], [7.037, 1.801, 5.97], [3.736, 7.984, 9.006], [4.755, 6.32, 15.332], [10.43, 10.303, 9.697], [4.227, 7.091, 6.599], [0.634, 2.072, 6.778], [2.06, 8.692, 7.08], [5.92, 8.937, 12.923], [4.823, 4.276, 12.17], [3.631, 5.438, 10.069], [7.489, 0.431, 12.692], [0.787, 2.472, 11.635], [0.199, 7.08, 13.072], [10.15, 5.696, 7.211], [9.14, 7.161, 12.686], [1.544, 3.213, 7.516], [5.978, 0.838, 9.357], [6.539, 0.26, 5.593], [0.088, 8.867, 8.913], [5.784, 6.479, 8.576], [7.687, 3.846, 7.724], [4.573, 2.698, 7.836], [4.801, 7.757, 12.612], [4.574, 6.736, 9.703], [0.469, 8.68, 7.331], [9.09, 5.178, 6.086], [5.188, 7.226, 11.118], [5.279, 3.87, 8.751], [3.299, 8.24, 12.812], [10.352, 9.984, 6.555], [3.218, 2.705, 10.84], [8.989, 10.257, 12.445], [9.738, 0.863, 8.685], [0.602, 4.027, 12.096], [5.798, 6.813, 6.968], [9.011, 5.533, 10.221], [4.536, 1.378, 8.792], [9.944, 0.983, 7.085], [3.575, 8.362, 7.417], [8.172, 6.22, 13.537], [6.461, 5.6, 6.139], [3.178, 2.123, 17.536], [6.073, 9.755, 6.81], [5.911, 0.322, 15.768], [9.519, 5.755, 8.704], [6.605, 8.215, 6.658], [3.15, 3.108, 7.175], [6.627, 10.364, 8.226], [1.504, 2.949, 9.104], [10.481, 7.232, 6.814], [4.917, 1.784, 22.917], [9.961, 2.826, 17.629], [1.414, 8.506, 24.307], [1.412, 9.76, 22.724], [4.57, 5.714, 18.956], [6.663, 5.921, 23.206], [3.402, 3.372, 20.49], [1.417, 7.034, 22.919], [6.663, 4.546, 24.677], [8.411, 9.762, 22.724], [10.164, 5.923, 23.207], [4.916, 3.254, 24.308], [6.31, 3.455, 19.972], [3.147, 7.142, 19.383], [10.065, 1.635, 19.204], [10.176, 5.314, 21.096], [8.414, 7.037, 22.917], [3.131, 8.453, 20.905], [1.894, 8.473, 18.62], [1.417, 4.508, 22.727], [8.459, 0.301, 19.002], [6.682, 0.483, 21.086], [1.529, 4.552, 20.675], [8.333, 4.585, 20.523], [3.112, 3.171, 15.86], [3.166, 2.106, 24.734], [3.164, 4.547, 24.685], [8.792, 5.275, 18.702], [10.604, 4.869, 17.648], [10.159, 2.108, 24.734], [3.166, 7.358, 24.735], [6.704, 5.723, 21.069], [7.992, 8.124, 16.773], [4.998, 9.579, 20.538], [7.57, 2.437, 14.981], [6.664, 9.798, 24.682], [8.415, 1.789, 22.908], [4.914, 7.036, 22.915], [3.113, 5.836, 21.106], [10.162, 0.672, 23.208], [4.934, 4.687, 20.599], [6.663, 7.355, 24.734], [10.164, 7.357, 24.733], [4.92, 9.761, 22.722], [4.911, 4.509, 22.726], [3.164, 0.672, 23.207], [3.029, 0.471, 21.05], [1.272, 4.076, 16.194], [1.413, 1.784, 22.924], [2.916, 1.755, 19.472], [4.916, 8.506, 24.306], [10.212, 0.458, 21.09], [3.164, 9.799, 24.676], [8.414, 3.256, 24.303], [6.81, 1.656, 19.329], [10.098, 8.56, 20.155], [8.414, 4.514, 22.721], [6.669, 2.105, 24.731], [8.413, 8.506, 24.308], [10.163, 4.549, 24.678], [6.666, 0.669, 23.206], [4.645, 8.437, 18.853], [1.303, 0.44, 18.952], [1.349, 9.548, 20.508], [8.454, 9.573, 20.641], [8.628, 2.664, 20.135], [1.414, 3.257, 24.311], [2.218, 1.9, 14.757], [3.165, 5.919, 23.211], [10.159, 9.799, 24.679], [1.851, 9.434, 15.574], [6.788, 8.555, 20.32], [6.651, 6.769, 18.023], [8.717, 8.746, 13.04], [6.671, 2.129, 17.466], [4.863, 0.693, 19.237], [10.373, 8.796, 17.074], [6.646, 4.4, 13.65], [10.555, 6.387, 16.418], [4.641, 7.702, 16.159], [7.433, 9.304, 15.076], [10.053, 2.045, 15.151], [5.054, 2.852, 15.428], [1.529, 5.564, 18.921], [2.285, 10.358, 13.311], [3.758, 9.85, 16.899], [9.182, 10.403, 15.775], [3.431, 5.339, 15.301], [1.234, 5.86, 14.549], [6.049, 5.526, 15.889], [4.652, 0.711, 12.966], [1.068, 2.838, 19.86]]}, "run_times": ["melt and quench of 2 cells with the learned potential PET-MAD, 64 runs (164 atoms): 3,180 to 7,196 s each on 4 vCPUs (AMD EPYC).", "r²SCAN relaxation in VASP, 128 runs (164 atoms): 1,221 to 12,076 s each on 16 vCPUs (AMD EPYC, Intel Xeon).", "HSE06 single point in VASP, 4 runs (164 atoms): 1,514 to 2,201 s each on 16 vCPUs (AMD EPYC)."]}